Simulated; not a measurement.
{"formula": "CH5ClN6", "space_group": "P2_1/c", "property": "electric field gradients and quadrupole couplings", "method": {"name": "r²SCAN+rVV10", "program": "dft", "known_error": "In our tests on 74 crystals, 83 quadrupole couplings of various elements lay typically 10% from the measured ones, and within 25% four times in five, though small ones can be far off."}, "notes": ["The gradients are for atoms at rest. Vzz is the tensor's principal value of largest size. A coupling is the size of eQVzz/h, for the isotope's tabulated quadrupole moment Q (Stone, IAEA, INDC(NDS)-0833, 2021). A site's number counts its element's sites in the structure's order.", "Our tests had no ²H, and no ¹⁴N in a molecule. Where water or a CH₃, NH₃ or NH₄ group turns, a measured coupling is an average, and can be far smaller.", "The remaining notes are on the crystal's structure and ground state.", "In a crystal of molecules, the gap in r²SCAN+rVV10 was typically 35 to 45% narrower than by G₀W₀ in our tests."], "caution": "Some of these results are doubtful; see the notes after them.", "values": {"sites": {"C": {"Vzz_1e21_V_per_m2": -1.31, "asymmetry": 0.72}, "H1": {"Vzz_1e21_V_per_m2": 2.49, "asymmetry": 0.15, "isotope": "2H", "quadrupole_coupling_size_MHz": 0.172, "highest_NQR_line_MHz": 0.136}, "H2": {"Vzz_1e21_V_per_m2": 2.23, "asymmetry": 0.08, "isotope": "2H", "quadrupole_coupling_size_MHz": 0.154, "highest_NQR_line_MHz": 0.119}, "H3": {"Vzz_1e21_V_per_m2": 2.75, "asymmetry": 0.28, "isotope": "2H", "quadrupole_coupling_size_MHz": 0.19, "highest_NQR_line_MHz": 0.156}, "H4": {"Vzz_1e21_V_per_m2": 2.73, "asymmetry": 0.05, "isotope": "2H", "quadrupole_coupling_size_MHz": 0.188, "highest_NQR_line_MHz": 0.144}, "H5": {"Vzz_1e21_V_per_m2": 2.36, "asymmetry": 0.08, "isotope": "2H", "quadrupole_coupling_size_MHz": 0.163, "highest_NQR_line_MHz": 0.126}, "N1": {"Vzz_1e21_V_per_m2": -7.26, "asymmetry": 0.94, "isotope": "14N", "quadrupole_coupling_size_MHz": 3.59, "highest_NQR_line_MHz": 3.53}, "N2": {"Vzz_1e21_V_per_m2": -8.89, "asymmetry": 0.71, "isotope": "14N", "quadrupole_coupling_size_MHz": 4.39, "highest_NQR_line_MHz": 4.07}, "N3": {"Vzz_1e21_V_per_m2": 5.78, "asymmetry": 0.95, "isotope": "14N", "quadrupole_coupling_size_MHz": 2.86, "highest_NQR_line_MHz": 2.82}, "N4": {"Vzz_1e21_V_per_m2": -8.81, "asymmetry": 0.55, "isotope": "14N", "quadrupole_coupling_size_MHz": 4.35, "highest_NQR_line_MHz": 3.86}, "N5": {"Vzz_1e21_V_per_m2": -12.9, "asymmetry": 0.67, "isotope": "14N", "quadrupole_coupling_size_MHz": 6.39, "highest_NQR_line_MHz": 5.87}, "N6": {"Vzz_1e21_V_per_m2": 7.46, "asymmetry": 0.12, "isotope": "14N", "quadrupole_coupling_size_MHz": 3.69, "highest_NQR_line_MHz": 2.88}, "Cl": {"Vzz_1e21_V_per_m2": -3.25, "asymmetry": 0.61, "Vzz_axis": "at 88° to the line to its nearest atom, an H", "isotope": "35Cl", "quadrupole_coupling_size_MHz": 6.42, "highest_NQR_line_MHz": 3.41}}}, "structure": {"cell": {"a": 4.747, "b": 23.804, "c": 5.794, "beta": 125.82}, "sites": [["C", "4e", 0.2525, 0.0901, 0.2745], ["H", "4e", 0.3589, 0.0406, 0.6267], ["H", "4e", 0.2436, 0.6927, 0.1021], ["H", "4e", 0.2829, 0.6194, 0.8885], ["H", "4e", 0.3599, 0.1995, 0.3307], ["H", "4e", 0.3984, 0.1763, 0.0695], ["N", "4e", 0.0264, 0.5924, 0.4927], ["N", "4e", 0.1094, 0.5268, 0.2746], ["N", "4e", 0.2038, 0.0501, 0.4109], ["N", "4e", 0.2422, 0.5525, 0.5117], ["N", "4e", 0.4467, 0.6198, 0.1077], ["N", "4e", 0.5053, 0.1755, 0.2868], ["Cl", "4e", 0.2754, 0.1981, 0.6773]], "relaxed_in": "r²SCAN+rVV10", "starting_structure": "a measured one from the Crystallography Open Database"}, "ground_state": {"method": "r²SCAN+rVV10", "program": "dft", "energy_above_hull_meV_per_atom": 292, "magnetic_order": "none"}, "notes_on_the_results": {"notes": ["By Löwdin's projections, Cl's p orbital along the axis of Vzz holds 1.95 electrons, and the two across it 1.87 each on average. These counts move charge from anions to cations, so they compare only between sites with like neighbours, and to about 0.03 electron. In our tests an imbalance of under 0.2 electron followed the gradient poorly.", "Where the asymmetry is near 1, Vzz's sign and axis say little."]}, "run_times": {"this_property": ["r²SCAN+rVV10 single point with electric field gradients (52 atoms, 80 k-points): 50 s on 16 vCPUs (Intel Xeon).", "r²SCAN+rVV10 single point (52 atoms, 80 k-points): 80 s on 16 vCPUs (Intel Xeon).", "Together these used 35 vCPU-minutes."]}}